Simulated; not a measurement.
{"step": "TaN* → Ta* + N*", "face": "ε-TaN(10-11)", "about": "Part of a network of reactions for the thermal atomic layer deposition of TaN on itself. The slab was cut from the crystal at rev-vdW-DF2's lattice (a = 5.210, c = 2.913 Å), and is 9.2 Å thick, with its lowest 58% of atoms held and N outermost. In rev-vdW-DF2 it had the lowest surface energy of 12 endings with the film's own formula, of 4 low-index faces that aren't polar, each in its smallest cell. In rev-vdW-DF2's tests of this slab with Cl, CO and an adatom, a finer k-mesh than the energies' moved an energy of adsorption by up to 0.02 eV (0.7%), a wider cell (where the site was the same) by 0.006 eV (0.3%), and more held layers by 0.03 eV (1.1%), where the percentages are of those energies' mean size. Vibrations are taken on a rigid slab, so by the reduced mass the stretch of a bond to one of its N, other than H's, can be a quarter or more too low. The film is taken to be this form of the crystal, though it may grow in another, or be amorphous.", "method": "Plane-wave PAW DFT in our DFT code. rev-vdW-DF2 made the structures and vibrations, from starts that learned potentials proposed, and r²SCAN+rVV10, optB88-vdW and RPBE are single points on those structures. optB88-vdW is close kin to rev-vdW-DF2, so their agreement shows little, and RPBE has no dispersion, so it binds large fragments too weakly. A star marks what is adsorbed. Each fragment is alone in its cell on a clean face, where a film that grows is crowded and rough. Energies are electronic, with no zero-point energy unless they say so. The slab is Ta48N48, with its lowest 56 atoms held, in a cell of 1.12 nm² by 22.5 Å, with a dipole correction. Its k-mesh is 2×2 shifted for structures and 3×3 shifted for energies, which are extrapolated from a Gaussian smearing of 0.2 eV. Each energy had a search for lower electronic states. rev-vdW-DF2's also tested for a magnet, and the other methods have spin only where it found one. Wavenumbers are with the slab held still, so by the reduced mass the stretch of a bond to one of its atoms is too low, by up to about half where that atom is much the lighter. Reactants and products are each at their lowest found, and apart, from runs that aren't among those timed here. Atoms count as bonded within 1.22 times the sum of their covalent radii plus 0.1 Å, and hollows of different stacking aren't told apart.", "search": "The learned potential PET-MAD began 18 scans and 40 guesses with the bonds half made, and refined the lowest, which it also tried at 24 other places. Another learned potential climbed from 32 copies of the lowest tops. A second search began from a low pose of TaN* that DFT had relaxed, and DFT also tried pulling that apart. DFT tried 2 of the lowest paths, and a lower one may exist. Moves between sites and conformers are taken to be faster than the step. One calculator jumped between all these structures, which is the likely cause of any warning on its trajectory's energy.", "known_errors": ["Against 15 barriers of small molecules on Ru, Rh, Ir and NiAl, derived from measurements (three are those of functionals that match molecular beams, one of them RPBE), the mean absolute error was 0.41 eV (46% of the mean size) in rev-vdW-DF2, 0.50 (55%) in r²SCAN+rVV10, 0.35 (39%) in optB88-vdW and 0.16 (18%) in RPBE. On average rev-vdW-DF2 put the 7 from the gas 0.56 eV (77%) too low, the 5 splittings on the surface 0.29 eV (31%) too low and the 3 recombinations 0.28 eV (22%) too high. In rev-vdW-DF2, 29 differences between them of over 0.2 eV (0.87 on average) were 58% off, and 86% had the right sign. So rev-vdW-DF2 missed our pass mark (0.2 eV and 25%, with differences under 50% off and 85% right in sign). RPBE met it. Trends between faces are barely tested. No measured case had a halogen, a precursor or a large ligand, or was on Mo or a silicide.", "In all 26 whole reactions that were checked against tabulated enthalpies (of metal halides, carbonyls and RuO₄), all four methods put the way from the gaseous precursor to the film too far uphill, by a mean 1.6 to 1.9 eV a molecule (47% to 57% of the mean size). Their spread doesn't show this error, and how it's shared among the steps is unknown.", "A random 162 steps were searched again on PET-MAD alone, about three times as hard and from another seed. In rev-vdW-DF2 its top was over 0.1 eV lower (about 14% of a typical barrier) in 24, and that much higher in 11. Only 10 of the lower ones were converged saddles that lead to the products, and those were at most 0.5 eV lower.", "As a test of the program alone, VASP made r²SCAN+rVV10 single points on the same structures for 1099 steps of smaller fragments without spin. Its barriers differed from our DFT code's by a mean 0.004 eV (0.6% of their mean size), and by at most 0.03."], "outcome": "The top is a saddle that was converged on DFT's forces, with a negative curvature along its mode. DFT relaxations from its two sides gave the structures before and after it. Those could stop at 0.05 eV/Å, so either may be a shelf and no true minimum.", "top_above_the_reactants_eV": {"rev-vdW-DF2": 1.68, "r²SCAN+rVV10": 1.85, "optB88-vdW": 1.69, "RPBE": 1.78, "range": "0.17 eV, 10% of their mean size (0.17 eV without RPBE)"}, "reaction_energy_eV": {"rev-vdW-DF2": 1.29, "r²SCAN+rVV10": 1.41, "optB88-vdW": 1.31, "RPBE": 1.32, "range": "0.12 eV, 9% of their mean size (0.12 eV without RPBE)", "signs": "agree"}, "rates": {"about": "By transition-state theory, at kT/h over the highest in free energy of the top and the two sides, with no tunnelling, diffusion or count of equivalent paths. Where two fragments meet, a constant is per site, and is to be multiplied by both coverages. The adsorbate's atoms vibrate harmonically on a rigid slab, with imaginary modes and those under 50 cm⁻¹ raised to that, which understates the entropy of what is loosely bound.", "°C": [200, 300, 400], "forward": {"rev-vdW-DF2_zero_point_change_to_the_top_eV": -0.03, "rev-vdW-DF2_prefactor_over_the_top_at_300_°C_per_s": "8.6e+12", "log10_rate_constant_per_s": {"rev-vdW-DF2": [-4.7, -1.6, 0.6], "r²SCAN+rVV10": [-6.4, -3.0, -0.6], "optB88-vdW": [-4.8, -1.7, 0.5], "RPBE": [-5.7, -2.4, -0.1], "range": [1.7, 1.4, 1.2], "range_without_RPBE": [1.7, 1.4, 1.2]}}, "backward": {"rev-vdW-DF2_zero_point_change_to_the_top_eV": -0.01, "rev-vdW-DF2_prefactor_over_the_top_at_300_°C_per_s": "4.6e+12", "log10_rate_constant_per_s": {"rev-vdW-DF2": [8.6, 9.3, 9.8], "r²SCAN+rVV10": [8.1, 8.9, 9.5], "optB88-vdW": [8.7, 9.4, 9.9], "RPBE": [7.9, 8.7, 9.3], "range": [0.8, 0.7, 0.6], "range_without_RPBE": [0.6, 0.5, 0.4]}}}, "in_rev-vdW-DF2": {"apart": {"TaN*": "Ta to 1 N and 4 Ta; N to 2 Ta", "Ta*": "Ta to 2 N and 4 Ta", "N*": "N to 3 Ta"}, "along_the_path": {"before": {"eV_against_the_top_on_the_structures_mesh": -1.13, "parting_Ta1–N2_Å": 1.96, "bonded": "Ta to 2 N and 4 Ta; N to 2 Ta"}, "top": {"eV_against_the_top_on_the_structures_mesh": 0.0, "parting_Ta1–N2_Å": 3.26, "bonded": "Ta to 2 N and 4 Ta; N to 3 Ta"}, "after": {"eV_against_the_top_on_the_structures_mesh": -0.09, "parting_Ta1–N2_Å": 3.65, "bonded": "Ta to 2 N and 4 Ta; N to 3 Ta"}}, "at_the_top": {"bonds_to_the_slab_Å": {"Ta1–N(s)": [1.99, 1.99], "Ta1–Ta(s)": [2.81, 2.83, 2.99, 3.43], "N2–Ta(s)": [1.95, 2.17, 2.43]}, "bader_charge_e": -0.49, "bader_charges_e": {"Ta1": 0.91, "N2": -1.41}, "work_function_eV": {"clean": 4.28, "with_it": 4.02}, "d_band_centre_of_the_bonded_atoms_when_clean_eV": 0.92, "largest_move_of_a_slab_atom_Å": 0.21, "wavenumbers_cm-1": "37i 81 142 179 416 628", "structure_Å": "Ta1 0.00 0.00 0.93; N2 -3.04 1.06 0.40; Ta(s) -1.83 0.26 -1.22; Ta(s) 0.20 2.92 -0.85; Ta(s) 0.27 -2.38 -0.86; N(s) 0.25 0.85 -0.86; Ta(s) 2.43 0.20 -0.48; N(s) -1.26 -1.36 0.20; Ta(s) -5.04 0.29 -0.74; Ta(s) -3.04 2.80 -0.47"}}, "run_times": ["a search for a fragment's poses with the learned potential PET-MAD (98 atoms): 290 s on 16 vCPUs (Intel Xeon).", "a search for a step's saddles with the learned potential PET-MAD, 2 runs (98 atoms): 355 to 637 s each on 16 vCPUs (Intel Xeon).", "rev-vdW-DF2 search for a saddle and its ends in our DFT code, with the learned potential PET-MAD choosing the steps, 4 runs (98 atoms): 587 to 2,456 s each on 16 vCPUs (AMD EPYC, Intel Xeon).", "rev-vdW-DF2 relaxation of a slab in our DFT code (96 atoms): 72 s on 16 vCPUs (AMD EPYC).", "rev-vdW-DF2 single point on a slab in our DFT code, with a search for lower electronic states, 3 runs (96 to 98 atoms): 37 to 602 s each on 16 vCPUs (AMD EPYC).", "r²SCAN+rVV10 single point on a slab in our DFT code, with a search for lower electronic states, 2 runs (96 to 98 atoms): 226 to 267 s each on 16 vCPUs (AMD EPYC).", "optB88-vdW single point on a slab in our DFT code, with a search for lower electronic states, 2 runs (96 to 98 atoms): 66 to 176 s each on 16 vCPUs (AMD EPYC, Intel Xeon).", "RPBE single point on a slab in our DFT code, with a search for lower electronic states, 2 runs (96 to 98 atoms): 63 to 85 s each on 16 vCPUs (AMD EPYC).", "searches for saddles and their ends with a learned potential, and not DFT (98 atoms): 19 s on one shared H100.", "rev-vdW-DF2 force constants of an adsorbate by finite differences in our DFT code (98 atoms): 289 s on 16 vCPUs (AMD EPYC)."]}